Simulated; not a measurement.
{"formula": "SbPS", "space_group": "P1", "property": "large polarons", "method": {"name": "r²SCAN+rVV10, by Fröhlich's model and Feynman's solution of it, from the band masses, the Born charges and the vibrations at Γ, with the response to a field in r²SCAN", "program": "dft", "known_error": "In our tests on six simple semiconductors and halides, the electrons' coupling lay within 20% of the value that follows from measurements in five (listed by Devreese, arXiv:cond-mat/0004497) and was half of it in CuCl (whose measured phonon we took from memory), and holes, edges of d or f bands and compounds of Pb, Bi or Po weren't tested."}, "notes": ["Spin–orbit coupling is left out. Where an edge is made of the levels of Sb, other than s levels, it can change that carrier's mass severalfold, and the other values change with the mass.", "Masses are in electron masses, at the polar phonons' energy from each band edge, and α is the Fröhlich coupling. The model leaves out short-range forces, which can trap a carrier whatever its α.", "Here k is in the reciprocal vectors of the cell that is given.", "The remaining notes are on the crystal's structure and ground state.", "Without spin–orbit coupling, a narrow gap in r²SCAN+rVV10 of a compound of Sb, Te, Hg or Tl can be too wide as well as too narrow.", "With spin–orbit coupling a gap in r²SCAN+rVV10 is usually too narrow, so it needn't be nearer the real one than the gap without."], "caution": "Some of these results are doubtful; see the notes after them.", "structure": {"cell": {"a": 4.489, "b": 5.97, "c": 6.782, "alpha": 107.88, "beta": 91.25, "gamma": 112.28}, "sites": [["Sb", "1a", 0, 0, 0], ["Sb", "1a", 0.4163, 0.5598, 0.733], ["P", "1a", 0.0451, 0.5843, 0.0148], ["P", "1a", 0.4381, 0.703, 0.2799], ["S", "1a", 0.1951, 0.7753, 0.542], ["S", "1a", 0.7427, 0.0888, 0.3142]], "relaxed_in": "r²SCAN+rVV10", "starting_structure": "a calculated one from the Alexandria database"}, "values": {"electron_frohlich_coupling": 0.296, "electron_polaron_binding_meV": 8.0, "electron_polaron_mass_m_e": 0.36, "hole_frohlich_coupling": 0.294, "hole_polaron_binding_meV": 8.0, "hole_polaron_mass_m_e": 0.44, "mean_longitudinal_polar_phonon_meV": 27}, "ground_state": {"method": "r²SCAN+rVV10", "program": "dft", "energy_above_hull_meV_per_atom": 116, "magnetic_order": "none"}, "notes_on_the_results": {"notes": ["ε∞ is 9.54 and ε₀ is 11.7, and 1/ε∞ − 1/ε₀, as a mean over directions, is 0.0193. The longitudinal polar modes that screen most lie between 14 and 57 meV. One mean stands for them only roughly.", "Electrons, at a point near k = (0.02, −0.48, 0.17): the conductivity mass is 0.34, and α uses ⟨√m⟩² = 0.41. Summed over the polar modes, α is 0.30, and with a mean phonon of 27 meV the length √(ħ/2mω) is 18.5 Å. The polaron is bound by 8.0 meV, and its mass is 0.36. With the band's anisotropy, the coupling is taken to add to the polaron's mass as α = 0.35 would in a round band. By direction and band, the masses run from about 0.16 to 0.97 or more, so one mass stands for them only roughly. Another valley at the zone-boundary point k = (0.5, −0.5, 0), 0.10 eV further from the gap, is left out.", "Holes, at a point near k = (0.49, −0.3, 0): the conductivity mass is 0.42, and α uses ⟨√m⟩² = 0.43. Summed over the polar modes, α is 0.29, and with a mean phonon of 27 meV the length √(ħ/2mω) is 18.1 Å. The polaron is bound by 8.0 meV, and its mass is 0.44.", "With so narrow a calculated gap, ε∞ and a light band's mass can be far off, and the polarons' values with them."]}, "run_times": {"this_property": ["r²SCAN+rVV10 finite-difference Γ-point phonons with their ground state (6 atoms, 160 k-points): 2.4 min on 16 vCPUs (Intel Xeon).", "r²SCAN DFPT permittivity and Born charges with their ground state (6 atoms, 160 k-points, further k-points of its own for the field's response): 53 s on 16 vCPUs (Intel Xeon).", "r²SCAN+rVV10 single point with band energies, 2 runs (6 atoms, 60 k-points, bands at 393 k-points): 7 to 11 s each on 16 vCPUs.", "r²SCAN+rVV10 single point with band energies, 4 runs (6 atoms, 60 k-points): from 4 s (bands at 1 k-point) to 5 s (bands at 7 k-points) on 4 vCPUs (AMD EPYC), summing to 17 s.", "Together these used 59 vCPU-minutes."]}}